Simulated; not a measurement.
{"formula": "Sr3LaTi2O8", "space_group": "P1", "property": "Bader charges", "method": {"name": "r²SCAN+U (U = 1.4 eV on Ti), with Bader's analysis of the density", "program": "our DFT code", "known_error": "In our tests on over 100 crystals, our DFT code's and VASP's mean charges of an element differed by 0.01 e in the median, and by about 0.3 e at most, in perchlorates, where our DFT code's match a calculation with all the electrons."}, "notes": ["Sites are numbered by element in the order of the structure's list, and are given only where an element's atoms differ by 0.05 e or more.", "A Bader charge is not an oxidation state: in a salt it's usually smaller, and in an alloy it also counts how the atoms share the space.", "Our own script averages the atoms' charges, and gives any maximum of the density on a bond between two like atoms of a non-metal or metalloid to those atoms.", "The remaining notes are on the crystal's structure and ground state.", "r²SCAN+U can choose the wrong magnetic order, or give one to a crystal that really has none.", "A U can give moments to a compound with one d electron that really has none, as it does the metal SrVO₃, and VO₂, whose ions really pair.", "With a U, an order of the d orbitals can distort a crystal far more than it really does."], "caution": "The crystal's structure or ground state is in some doubt; see the notes after the results.", "values": {"mean_charges_e": {"Sr": 1.59, "La": 2.09, "Ti": 2.19, "O": -1.4}, "charges_of_unlike_sites_e": {"Ti1": 2.08, "Ti2": 2.31, "O1": -1.4, "O2": -1.38, "O3": -1.38, "O4": -1.43, "O5": -1.44, "O6": -1.38, "O7": -1.38, "O8": -1.43}, "mean_basin_volumes_Å3": {"Sr": 16.4, "La": 18.8, "Ti": 7.1, "O": 14.0}}, "structure": {"cell": {"a": 5.575, "b": 5.592, "c": 6.798, "alpha": 89.96, "beta": 66.18, "gamma": 89.89}, "sites": [["Sr", "1a", 0, 0, 0], ["Sr", "1a", 0.2104, 0.5016, 0.5741], ["Sr", "1a", 0.4942, 0.4907, 0.0041], ["La", "1a", 0.7033, 0.9796, 0.5695], ["Ti", "1a", 0.3537, 0.9958, 0.2869], ["Ti", "1a", 0.8576, 0.4946, 0.2794], ["O", "1a", 0.0172, 0.4753, 0.9701], ["O", "1a", 0.0814, 0.2447, 0.3126], ["O", "1a", 0.1011, 0.7434, 0.2826], ["O", "1a", 0.2032, 0.9764, 0.611], ["O", "1a", 0.5195, 0.0166, 0.9518], ["O", "1a", 0.6016, 0.2498, 0.3038], ["O", "1a", 0.6162, 0.7451, 0.2742], ["O", "1a", 0.6856, 0.5388, 0.6147]], "relaxed_in": "r²SCAN+U (U = 1.4 eV on Ti)", "starting_structure": "a guess, made by putting other elements into another crystal's structure, and relaxing or resizing it with learned potentials"}, "ground_state": {"method": "r²SCAN+U", "program": "our DFT code", "energy_above_hull_meV_per_atom": 1, "magnetic_order": "antiferromagnetic"}, "notes_on_the_results": {"notes": ["The remaining notes are on the crystal's structure and ground state.", "The crystal's relaxation began in space group Amm2 with 14 atoms in the primitive cell, and didn't keep that symmetry.", "The lowest calculated mixture of competing phases rests on the fitted energy of Ti, with which that metal's compounds are usually off by 0.1 eV for each of its atoms, and seldom by over 0.3. Alloys and other metal-rich compounds of Ti are left out in r²SCAN+U, and one of them might lower the mixture.", "Against the structure on which the magnetic orders were first compared, the lowest one's relaxation strains the crystal by up to 1.1%."]}, "run_times": {"this_property": ["Our DFT code, r²SCAN+U single point with Bader charges (28 atoms, 120 k-points, spin-polarised): 2.0 min on 16 vCPUs (AMD EPYC)."]}}